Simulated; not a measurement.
{"property": "migration barrier of a dopant or an impurity", "host": "WS2", "host_structure": "bulk 2H", "guest": "B", "defect": "interstitial B", "charge": 1, "unpaired_electrons": 0, "choice_of_charge": "A rough first look in r²SCAN tried the charges +3, +1 and −1. This one was taken as the lowest of those over part of the gap. It needn't be the stable one at a given Fermi level.", "definition": "The highest point of the lowest path that was found on which the guest can travel without end in at least one direction, counted from the defect's lowest form (a form is a relaxed local minimum), at a fixed charge and spin. As for diffusion in equilibrium, the path needn't pass through that form, though a guest that starts there has to get out of it first. The guest may take a host atom's site while that atom stays beside it (within 3.3 Å for the lowest form, unless the path has a lower one, and about 4.7 Å on the way, or 0.3 Å more in the larger cell). It leaves out the energy to form the defect, and any trapping at others.", "method": "Plane-wave PAW DFT in our DFT code, on the host's measured lattice (Schutte et al., 1987, doi:10.1016/0022-4596(87)90057-0), with the supercell fixed and all atoms free, but for one far atom in each layer, whose two coordinates along the layer were fixed to keep the layers in register. Forms were relaxed from many starts and joined by climbing-image elastic bands, in r²SCAN at 420 eV, in 72 sites with one mean-value k-point. The search then went on from its low forms and hops in 192 sites with one mean-value k-point. In all it took 137 relaxations and 108 bands in r²SCAN. r²SCAN's barrier is from single points on the deciding structures, at 520 eV with 2×2×2 k-points. HSE06's adds to each of those the change from r²SCAN to HSE06 in the 72-site cell, where both relaxed the forms and the bands. HSE06 had no search of its own. The barrier has no spin polarisation. Single points at 420 eV, with the searches' k-points, then tested the lowest form and the highest saddle against r²SCAN's triplet and, if that lay under 2.5 eV above, against a start with opposite spins. Warnings about magnetism can come from those. A charged cell has a uniform background, and no correction, which would nearly cancel in a barrier. There is no zero-point, thermal, spin–orbit or added dispersion term.", "known_errors": "Against measured barriers of interstitials, r²SCAN missed 13 in covalent semiconductors, mostly silicon, by 0.11 eV on average (at worst 0.75 too low); 5 of H, Li and He in TiO₂, SnO₂ and In₂O₃ by 0.42 eV on average (at worst 1.15 too low); and 10 loosely measured ones, most in nitrides, by 0.43 eV on average (at worst 1.15 too low). HSE06 did about as well. None was of a halogen or in HfO₂, ZrO₂ or Al₂O₃, and a measured barrier can include trapping or be along a harder direction. The search can miss a lower form or path. A second one, with other random starts and twice the effort, moved 3 of 97 barriers by over 0.1 eV. VASP, on the same structures, came within 0.02 eV of 18 r²SCAN barriers of closed-shell defects in hosts with a gap, on average, and 0.11 at worst.", "doubts": ["Some of these results are doubtful; see the notes after them."], "migration_barrier_eV": {"r2SCAN": null, "HSE06": null}, "why_null": {"r2SCAN": "At the highest saddle, r²SCAN has a spin-polarised state 0.07 eV lower, in which holes have spread into the host's valence band, so the defect doesn't hold this charge there.", "HSE06": "At the highest saddle, r²SCAN has a spin-polarised state 0.07 eV lower, in which holes have spread into the host's valence band, so the defect doesn't hold this charge there."}, "path": {"about": "Structures and energies here are r²SCAN's as relaxed, before the final single points, and energies count from form A. A letter stands for all of a form's copies by symmetry, and a hop may be taken either way. Up to five of the lowest forms are listed, with those on the path. Other atoms than those named may lie well off their sites.", "forms": {"A": {"r2SCAN_energy_eV": 0.0, "is": "B between the sites. Nearest to the guest are 3 S at 1.86 Å and 1 W at 2.12 Å."}, "B": {"r2SCAN_energy_eV": 0.02, "is": "B 0.7 Å from a site of S, with a displaced S atom 1.6 Å from it. Nearest to the guest are 1 S at 1.64 Å and 1 W at 1.99 Å."}, "C": {"r2SCAN_energy_eV": 0.06, "is": "B between the sites. Nearest to the guest are 3 S at 1.81 to 1.91 Å and 1 W at 2.07 Å."}, "D": {"r2SCAN_energy_eV": 0.08, "is": "B between the sites. Nearest to the guest are 1 S at 1.72 Å, 1 S at 1.93 Å and 1 W at 2.01 Å."}, "E": {"r2SCAN_energy_eV": 0.33, "is": "B between the sites. Nearest to the guest are 3 S at 1.91 to 1.94 Å."}}, "hops": [{"hop": 1, "between": ["A", "D"], "largest_moves": "B by 1.1 Å", "r2SCAN_energies_along_it_eV": [0.0, 0.07, 0.07, 0.18, 0.08]}, {"hop": 2, "between": ["B", "D"], "largest_moves": "B by 1.3 Å and S by 1.1 Å", "r2SCAN_energies_along_it_eV": [0.02, 0.49, 0.07, 0.08, 0.06, 0.08], "is_the_highest": true}], "a_sequence_of_hops_that_repeats": [1, 2, 2, 1], "at_the_highest_saddle": "Nearest to the guest are 1 S at 1.65 Å."}, "r2SCAN_as_relaxed_by_sites_in_the_supercell_eV": {"72": 0.61, "192": 0.49, "72, for the larger cell's form and saddle": 0.68}, "structures": {"about": "The cells are the host's measured ones. The atoms are those within 4.5 Å of the guest, in Å from it, as r²SCAN relaxed them. The saddle needn't lie beside the lowest form.", "space_group": "P6_3/mmc (194)", "conventional_cell_ang": [[3.153, 0.0, 0.0], [-1.577, 2.731, 0.0], [0.0, 0.0, 12.323]], "supercell_ang": [[12.612, 0.0, 0.0], [-6.306, 10.922, 0.0], [0.0, 0.0, 24.646]], "lowest_form": ["B 0.00 0.00 0.00", "S 0.00 1.83 0.28", "S 1.59 -0.92 0.28", "S -1.59 -0.92 0.28", "W 0.00 0.00 2.12", "S -0.01 -0.01 -2.76", "S -3.17 1.83 0.38", "S 3.17 1.83 0.38", "S 0.00 -3.66 0.38", "W 1.59 2.71 1.97", "W 3.14 0.03 1.97", "W -1.60 2.71 1.97", "W 1.55 -2.74 1.97", "W -3.15 0.03 1.97", "W -1.55 -2.74 1.97", "S 0.00 1.86 3.57", "S 1.61 -0.93 3.57", "S -1.61 -0.93 3.58", "S 1.56 2.72 -2.69", "S 3.14 -0.01 -2.69", "S -1.58 2.72 -2.69", "S 1.57 -2.73 -2.70", "S -3.15 -0.01 -2.70", "S -1.58 -2.73 -2.70"], "highest_saddle": ["B 0.00 0.00 0.00", "S -0.82 -0.50 -1.34", "W -0.23 1.70 1.30", "W 1.37 -1.07 1.29", "W -1.81 -1.06 1.07", "S -0.29 -0.18 2.78", "S 1.29 2.53 -0.35", "S 2.85 -0.17 -0.35", "S -1.80 2.54 -0.36", "S 1.31 -2.85 -0.36", "S -3.48 -0.14 -0.42", "S -1.85 -2.96 -0.42", "W 2.88 1.65 1.22", "S -0.33 1.60 -3.57", "S 1.24 -1.11 -3.57", "W -3.42 1.65 1.15", "W -0.26 -3.81 1.15", "S 1.35 2.60 2.81", "S 2.94 -0.15 2.81", "S -1.89 2.58 2.77", "S 1.30 -2.94 2.77", "S -3.39 -0.19 2.67", "S -1.85 -2.87 2.68", "S -1.97 -1.16 -3.70"]}, "notes_on_the_results": {"doubts": ["r²SCAN's barrier changed by -0.19 eV from the smaller supercell to the larger, so it may not be converged in the cell's size. The larger has twice as many layers but is only 15% wider, so the guest is hardly more dilute along them.", "At the lowest form or the saddle a carrier is only weakly bound, and spreads over much of the supercell."]}, "warnings_in_any_run_including_those_set_aside": {"cutoff_below_recommended": "The cutoff of 420 eV is below the recommended 500 eV.", "neb_end_point": "The last end point has a residual force of 0.133 eV/Å, so the barrier from this end point is underestimated.", "neb_electronic_states": "The barrier may be based on energies from two different electronic states.", "lost_moment": "An atom or the cell lost its initial magnetic moment.", "gap_may_close": "The band gap may be spurious or overestimated because this calculation uses exact exchange with too few k-points.", "changed_order": "The magnetic order differs from the initial order or from that of an earlier SCF run."}, "run_times": ["a first look at one charge, with several r²SCAN relaxations side by side, in our DFT code (73 atoms): 216 s on 16 vCPUs (AMD EPYC).", "a stretch of the search, which is many r²SCAN relaxations and elastic bands, in our DFT code, 4 runs (73 to 193 atoms): 3,410 to 6,502 s each on 16 vCPUs (AMD EPYC).", "r²SCAN single point, in our DFT code, 2 runs (73 atoms): 21 to 22 s each on 16 vCPUs (AMD EPYC).", "r²SCAN single point, at the higher cutoff and on the finer mesh, in our DFT code, 7 runs (193 atoms): 212 to 301 s each on 16 vCPUs (AMD EPYC).", "relaxations in r²SCAN and then in HSE06, in our DFT code, 3 runs (73 atoms): 85 to 123 s each on 16 vCPUs (AMD EPYC).", "elastic bands in r²SCAN and then in HSE06, with their ends' relaxations, in our DFT code, 4 runs (73 atoms): 471 to 695 s each on 16 vCPUs (AMD EPYC).", "HSE06 single point, in our DFT code (73 atoms): 76 s on 16 vCPUs (AMD EPYC).", "r²SCAN single points that test a closed shell against spin-polarised states, in our DFT code (193 atoms): 935 s on 16 vCPUs (AMD EPYC).", "r²SCAN and HSE06 single points that test a closed shell against spin-polarised states, in our DFT code, 2 runs (73 atoms): 386 to 417 s each on 16 vCPUs (AMD EPYC)."]}